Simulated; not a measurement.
{"formula": "AgGeTaO5", "space_group": "C2/c", "property": "Bader charges", "method": {"name": "r²SCAN, with Bader's analysis of the density", "program": "our DFT code", "known_error": "In our tests on over 100 crystals, our DFT code's and VASP's mean charges of an element differed by 0.01 e in the median, and by about 0.3 e at most, in perchlorates, where our DFT code's match a calculation with all the electrons."}, "notes": ["A Bader charge is not an oxidation state: in a salt it's usually smaller, and in an alloy it also counts how the atoms share the space.", "Our own script averages the atoms' charges, and gives any maximum of the density on a bond between two like atoms of a non-metal or metalloid to those atoms.", "The values leave out spin–orbit coupling.", "The remaining notes are on the crystal's structure and ground state.", "r²SCAN puts Cu's and Ag's filled d levels too high, so such a compound's gap is typically 0.8 to 1.5 eV too narrow, and can close."], "structure": {"cell": {"a": 6.909, "b": 9.01, "c": 7.466, "beta": 115.14}, "sites": [["Ag", "4e", 0, 0.3285, 0.25], ["Ge", "4e", 0, 0.6841, 0.25], ["Ta", "4a", 0, 0, 0], ["O", "4e", 0, 0.0629, 0.25], ["O", "8f", 0.0953, 0.2036, 0.6129], ["O", "8f", 0.199, 0.4345, 0.9091]], "relaxed_in": "r²SCAN", "starting_structure": "a calculated one from the Open Quantum Materials Database"}, "values": {"mean_charges_e": {"Ag": 0.73, "Ge": 2.51, "Ta": 3.11, "O": -1.27}, "mean_basin_volumes_Å3": {"Ag": 18.9, "Ge": 7.8, "Ta": 8.9, "O": 13.9}}, "ground_state": {"method": "r²SCAN", "program": "our DFT code", "energy_above_hull_meV_per_atom": 9, "magnetic_order": "none"}, "run_times": {"this_property": ["Our DFT code, r²SCAN single point with Bader charges (16 atoms, 175 k-points): 10 s on 16 vCPUs (AMD EPYC)."]}}